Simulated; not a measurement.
{"formula": "Ba2IrO5", "space_group": "Pnma", "property": "altermagnetism and spin splitting", "method": {"name": "r²SCAN", "program": "dft", "known_error": "Its classing of a given order agreed with a second analysis for all 137 antiferromagnets in our tests, so it is as sure as the calculated order and structure."}, "notes": ["In the calculated order, spins are opposed in all of the Ir–Ir pairs at 4.05 Å and in none at 5.66 Å. The real crystal's pattern can be another.", "The values leave out spin–orbit coupling.", "The remaining notes are on the crystal's structure and ground state.", "With spin–orbit coupling a gap in r²SCAN is usually too narrow, so it needn't be nearer the real one than the gap without.", "The magnetic orders were compared without spin–orbit coupling, which is strong on Ir, and can change which is lowest.", "r²SCAN can choose the wrong magnetic order, or give one to a crystal that really has none."], "caution": "The crystal's structure or ground state is in some doubt; see the notes after the results.", "structure": {"cell": {"a": 7.348, "b": 5.684, "c": 11.553}, "sites": [["Ba", "4c", 0.0165, 0.25, 0.2128], ["Ba", "4c", 0.3358, 0.25, 0.9202], ["Ir", "4c", 0.3307, 0.25, 0.5637], ["O", "4a", 0, 0, 0], ["O", "4c", 0.2077, 0.25, 0.4127], ["O", "4c", 0.4752, 0.25, 0.6985], ["O", "8d", 0.1803, 0.0092, 0.6182]], "relaxed_in": "r²SCAN", "starting_structure": "a calculated one from the Alexandria database"}, "values": {"is_altermagnet": false, "largest_spin_moment_within_a_sphere_μB": 1.02, "best_other_order_less_best_altermagnet_meV_per_magnetic_atom": -55}, "ground_state": {"method": "r²SCAN", "program": "dft", "energy_above_hull_meV_per_atom": 0, "magnetic_order": "antiferromagnetic"}, "notes_on_the_results": {"notes": ["It isn't an altermagnet, since an inversion takes one spin's atoms to the other's, which makes the two spins' bands the same at every k-point. Of the orders that were searched, the best altermagnet lies 55 meV per Ir higher. That compares the best order of each sort on the structure and k-points of the search's rougher runs, and so leaves out what each gains by relaxing.", "The remaining notes are on the crystal's structure and ground state.", "The ground state's band edges weren't searched for again with spin–orbit coupling, so its gap with that may be too wide.", "Without a U, the gap in r²SCAN of a compound with moments on an open d shell can be several times too narrow."]}}